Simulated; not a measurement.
{"material": "amorphous Al₃O₃N", "defect": "O in place of N", "method": "These results are calculated by density functional theory, in the hybrid HSE06 unless a key names another functional. The film is modelled by 6 periodic cells, with no surface, which were chosen from 12 for a low energy and a wide gap. First the learned potential PET-MAD-S 1.6 quenched them from the melt at about 60 K/ps, with springs to keep hot anions from pairing. r²SCAN then aged each by keeping whichever of over 100 local disturbances lowered it, and r²SCAN+rVV10 relaxed it to zero stress. Plain r²SCAN then relaxed its atoms once more. Each site is a random N atom of a cell. The film only relaxes about the defect, and isn't melted or annealed with it, so an impurity that was there during growth may be bonded otherwise. Our plane-wave PAW DFT code relaxed each charge at fixed volume and spin, first in r²SCAN (500 eV) from distorted starts and from the neighbouring charges' structures, and then in HSE06 (450 eV) from the best of those, at the k-point (¼, ¼, ¼), with Γ too for the band edges. Spin–orbit coupling and zero-point motion are left out. Charged cells have Kumagai and Oba's correction, and vertical levels that of Gake et al., both in our own code, with the film's dielectric constants from perturbation theory in r²SCAN, at Γ in one to three of its cells.", "known_error": "In our tests, mostly on vacancies, H and main-group guests in oxides and nitrides, a site's thermodynamic level in HSE06 moved by 0.05 eV in VASP at the same structures (root mean square), by 0.2 in a cell four times as large, and by 0.2 with 60% more starts, which moved a mean of six sites by 0.1. Most hardly moved, and a few by 1 eV or more. Those starts moved HSE06's vertical levels by 0.4 eV, and formation energies in both HSE06 and r²SCAN by 0.2, apart from two sites in Si₃N₄. Where we compared them, HSE06's gaps of such cells lay from about 1.5 eV under measured ones (SiO₂ and AlN) to about 1 over (Nb₂O₅), so whether a level near an edge is in a real film's gap isn't settled.", "check_against_measurements": "We found no measured level of an identified defect in an amorphous nitride. In HSE06, eleven vertical levels in amorphous oxides were 0.9 eV from measured absorption, photoemission and detrapping energies (root mean square), which misses our bar of 0.6, though an absorption also has the attraction that these leave out. The error in a change was 1.2 eV, against 2.1 for predicting none. HSE06's thermodynamic levels in two silicate glasses failed against redox potentials in melts: under 80% of pairs were in order, and changes were worse than predicting none. A melt compensates each charge and these cells don't, and the errors follow the defect's charge, by about 1 eV for each unit.", "definitions": "A level is the Fermi level at which two relaxed charges are equal in energy, whatever barrier lies between them. A vertical level keeps the atoms of its first charge, and has no attraction between electron and hole. Each method's edges are its own highest filled and lowest empty levels of the same cell with nothing added. They can be tail states, and they and the film's own traps can lie on the miscoordinated atoms that a fast quench leaves. U is the level at which a charge gains an electron less that at which it loses one. It is given only at sites where every carrier is on or beside the defect, so its mean needn't be the difference of the mean levels. A carrier counts as spread if under about half of it lies in a sphere of 15 atoms' volume. So small a cell can't hold a shallow, hydrogen-like state. A state with no unpaired electron is spin-restricted. Each method has its own state of each charge, which is the lowest that it found, except that one with a spread carrier has to be 0.7 eV lower to count, and one with a carrier trapped elsewhere 0.5 eV. Charges that weren't tried can be lower, as the film itself can trap further carriers. A bond is any contact within 0.45 Å of the covalent radii's sum that no third atom bridges at over 80°. Formation energies have the Fermi level at the method's own valence edge, and exchange atoms with O₂ molecules and N₂ molecules. They leave out what the glass itself gained, where undoing the defect shows a gain. An atom's spin or share is that in its Voronoi cell.", "charges_tried": ["+1", "0", "−1"], "site": "4 of 6", "place_angstrom": [2.43, 7.35, 1.59], "bonds_of_the_N_that_was_there_in_r2scan": "Al at 1.86, Al at 1.91, Al at 1.98, Al at 1.99 Å", "the_host_cells_atoms_by_number_of_bonds_in_r2scan": {"Al": {"4": 29, "5": 16, "6": 3}, "N": {"4": 16}, "O": {"2": 1, "3": 42, "4": 5}}, "structure_before_relaxing_made_from_the_r2scan_host": {"lattice_angstrom": [[10.867, 0.032, 0.323], [0.03, 10.801, -0.168], [0.323, -0.176, 10.201]], "positions_angstrom": {"Al1": [8.42, 8.91, 3.01], "Al2": [0.63, 2.0, 0.18], "Al3": [10.52, 3.15, 3.04], "Al4": [3.74, 2.81, 6.39], "Al5": [0.48, 2.15, 5.44], "Al6": [8.41, 2.18, 0.56], "Al7": [3.02, 9.29, 7.43], "Al8": [0.79, 8.42, 1.9], "Al9": [9.64, 0.37, 3.91], "Al10": [4.62, 0.62, 4.37], "Al11": [5.89, 6.24, 8.7], "Al12": [7.12, 0.66, 9.19], "Al13": [9.98, 8.2, 4.77], "Al14": [3.56, 6.54, 3.0], "Al15": [8.2, 8.59, 8.22], "Al16": [5.69, 3.24, 8.76], "Al17": [5.46, 9.63, 2.67], "Al18": [10.38, 7.27, 10.14], "Al19": [1.35, 10.23, -0.14], "Al20": [2.68, 3.59, 2.05], "Al21": [4.5, 5.79, 6.05], "Al22": [10.77, 0.24, 8.13], "Al23": [1.92, 7.55, 5.52], "Al24": [1.2, 6.35, 7.61], "Al25": [5.73, 9.75, 7.4], "Al26": [9.29, 10.25, 0.43], "Al27": [5.04, 4.09, 3.75], "Al28": [6.62, 2.37, 5.86], "Al29": [2.7, 4.02, 9.02], "Al30": [7.94, 3.29, 3.18], "Al31": [1.66, 10.26, 5.07], "Al32": [8.18, 10.51, 6.19], "Al33": [10.55, 4.17, 10.3], "Al34": [7.48, 7.21, 5.86], "Al35": [1.64, 0.78, 2.92], "Al36": [6.42, 7.04, 2.78], "Al37": [2.02, 4.36, 4.89], "Al38": [6.06, 8.9, 0.35], "Al39": [4.64, 8.32, 5.11], "Al40": [8.88, 5.59, 8.17], "Al41": [1.63, 6.01, 0.58], "Al42": [3.98, 1.18, 9.07], "Al43": [7.18, 4.75, 0.64], "Al44": [5.55, 2.03, 1.54], "Al45": [8.78, 2.62, 7.37], "Al46": [3.51, 8.38, 0.39], "Al47": [9.34, 6.14, 2.41], "Al48": [10.34, 5.14, 5.7], "N49": [0.23, 3.69, 4.44], "N50": [5.63, 1.62, 9.89], "N51": [10.05, 7.76, 2.96], "N52": [3.91, 2.9, 8.22], "N53": [7.1, 3.12, 1.54], "N54": [10.97, 0.22, 9.98], "N55": [10.61, 5.93, 0.98], "N56": [6.92, 8.76, 1.93], "N57": [1.17, 5.76, 5.88], "N58": [7.54, 6.77, 7.94], "N59": [4.01, 4.24, 5.27], "N60": [8.91, 9.77, 4.66], "N61": [9.94, 2.92, 1.15], "N62": [0.44, 0.64, 4.34], "N63": [1.34, 2.36, 2.03], "O64": [7.81, 0.49, 0.48], "O65": [2.09, 2.67, 5.9], "O66": [2.11, 5.72, 8.95], "O67": [8.9, 4.61, 9.66], "O68": [4.2, 10.71, 7.72], "O69": [7.63, 6.11, 1.67], "O70": [6.78, 3.27, 7.34], "O71": [4.57, 9.62, 1.08], "O72": [3.02, 9.17, 5.45], "O73": [9.3, 10.03, 7.61], "O74": [10.4, 6.51, 8.54], "O75": [9.11, 2.01, 3.49], "O76": [2.49, 4.97, 3.18], "O77": [5.52, 0.72, 2.81], "O78": [7.65, 7.43, 4.01], "O79": [5.82, 6.76, 5.47], "O80": [5.45, 9.88, 4.54], "O81": [2.95, 9.04, 9.32], "O82": [6.18, 4.7, 9.68], "O83": [9.08, 8.48, 9.84], "O84": [1.08, 3.29, 9.18], "O85": [6.74, 9.51, 9.01], "O86": [9.31, 4.34, 6.97], "O87": [0.32, 8.61, 0.16], "O88": [7.3, 8.9, 6.58], "O89": [1.45, 10.5, 6.86], "O90": [1.86, 7.89, 7.26], "O91": [5.19, 5.62, 2.85], "O92": [9.16, 4.6, 3.26], "O93": [9.42, 10.27, 2.18], "O94": [5.35, 7.35, 9.99], "O95": [3.42, 6.83, 4.88], "O96": [2.98, 11.21, 3.88], "O97": [8.21, 1.59, 5.94], "O98": [1.47, 10.12, 1.73], "O99": [6.74, 0.4, 7.42], "O100": [2.67, 4.52, 0.56], "O101": [4.75, 7.98, 3.2], "O102": [4.67, 8.42, 7.0], "O103": [4.6, 5.6, 7.75], "O104": [4.98, 1.72, 5.66], "O105": [6.62, 3.4, 4.35], "O106": [4.33, 3.03, 2.46], "O107": [2.53, 0.9, 10.01], "O108": [0.8, 8.6, 4.63], "O109": [8.37, 2.02, 8.99], "O110": [9.38, 6.77, 5.74], "O111": [10.42, 1.8, 7.26], "O112": [2.43, 7.35, 1.59]}}, "gap_in_hse06_ev": 4.61, "gap_in_r2scan_ev": 3.72, "levels": [{"charges": "+1/0", "above_valence_edge_in_hse06_ev": 4.55, "below_conduction_edge_in_hse06_ev": 0.06, "above_valence_edge_in_r2scan_ev": 3.75, "notes_on_hse06": ["Here the spin changes on the atoms beside the O, and hardly on the O itself."]}, {"charges": "0/−1", "above_valence_edge_in_hse06_ev": 3.46, "below_conduction_edge_in_hse06_ev": 1.14, "above_valence_edge_in_r2scan_ev": 2.9, "notes_on_hse06": ["Here a carrier lies mainly on the film's atoms beyond the defect's first neighbours at charge −1, in a trap that the film has anyway or that the defect made."]}, {"charges": "+1/−1", "above_valence_edge_in_hse06_ev": 4.0, "below_conduction_edge_in_hse06_ev": 0.6, "above_valence_edge_in_r2scan_ev": 3.32, "notes_on_hse06": ["Here a carrier lies mainly on the film's atoms beyond the defect's first neighbours at charge −1, in a trap that the film has anyway or that the defect made."]}], "vertical_levels": [{"from_charge": "0", "to_charge": "+1", "above_valence_edge_in_hse06_ev": 1.79, "below_conduction_edge_in_hse06_ev": 2.82}], "states_in_hse06": [{"charge": "+1", "unpaired_electrons": 0, "lowest_of_the_charges_tried_at_fermi_levels": "below 4.00 eV", "formation_energy_in_hse06_ev": -5.13, "formation_energy_in_r2scan_ev": -4.41, "correction_included_in_hse06_ev": 0.16, "bonds_of_the_added_O": "Al at 1.80, Al at 1.82, Al at 1.93 Å", "unpaired_electrons_tried_in_either_method": [0], "starts": {"HSE06": 1, "r²SCAN": 10}, "largest_force_ev_per_angstrom": 0.018, "relaxed_positions_of_atoms_that_moved_over_0.15_angstrom": {"Al1": [8.32, 8.86, 3.11], "Al8": [0.15, 8.97, 1.92], "O93": [9.6, 10.2, 2.18], "O112": [2.75, 7.16, 1.41]}}, {"charge": "0", "unpaired_electrons": 1, "carriers": "on or beside the defect", "formation_energy_in_hse06_ev": -0.59, "formation_energy_in_r2scan_ev": -0.66, "bonds_of_the_added_O": "Al at 1.79, Al at 1.80, Al at 1.85 Å", "atoms_with_most_spin": [{"atom": "Al41", "spin": 0.42, "from_the_added_atom_angstrom": 1.8, "bonds": "O at 1.79, O at 1.82, N at 1.89 Å"}], "unpaired_electrons_tried_in_either_method": [1], "starts": {"HSE06": 1, "r²SCAN": 18}, "largest_force_ev_per_angstrom": 0.036, "relaxed_positions_of_atoms_that_moved_over_0.15_angstrom": {"Al1": [8.22, 8.86, 3.16], "Al3": [10.68, 3.04, 3.06], "Al4": [3.62, 2.71, 6.3], "Al8": [0.19, 8.97, 2.21], "Al9": [9.64, 0.4, 4.06], "Al11": [6.05, 6.17, 8.78], "Al16": [5.6, 3.46, 8.61], "Al18": [10.59, 7.26, 10.09], "Al20": [2.77, 3.65, 1.85], "Al21": [4.18, 5.67, 6.3], "Al23": [1.76, 7.83, 5.22], "Al24": [1.14, 6.29, 7.16], "Al29": [2.68, 4.04, 8.75], "Al31": [1.98, 10.84, 5.25], "Al34": [7.26, 7.18, 5.94], "Al37": [1.9, 4.79, 4.59], "Al41": [1.67, 6.08, 0.71], "Al48": [10.09, 5.11, 5.36], "N49": [0.41, 3.66, 4.45], "N51": [9.72, 7.74, 2.97], "N57": [0.78, 6.11, 5.34], "N59": [3.71, 4.22, 5.18], "O65": [2.18, 1.81, 6.02], "O66": [2.49, 5.23, 7.44], "O69": [7.62, 5.98, 1.77], "O72": [2.92, 9.31, 5.33], "O74": [10.56, 6.38, 8.5], "O76": [2.41, 5.13, 2.85], "O78": [7.31, 7.53, 4.14], "O79": [5.56, 6.65, 5.63], "O87": [0.21, 8.74, 0.37], "O89": [1.39, 10.41, 6.96], "O90": [1.79, 7.87, 7.03], "O92": [9.2, 4.72, 3.59], "O93": [9.61, 10.24, 2.29], "O95": [3.23, 6.86, 4.78], "O96": [3.1, 11.36, 3.77], "O100": [2.68, 4.61, 0.32], "O103": [5.02, 5.2, 7.79], "O108": [0.69, 8.64, 4.07], "O110": [9.1, 6.76, 5.75], "O112": [2.74, 7.27, 1.5]}}, {"charge": "−1", "unpaired_electrons": 0, "carriers": "some trapped elsewhere in the film", "lowest_of_the_charges_tried_at_fermi_levels": "above 4.00 eV", "formation_energy_in_hse06_ev": 2.88, "formation_energy_in_r2scan_ev": 2.24, "correction_included_in_hse06_ev": 0.25, "bonds_of_the_added_O": "Al at 1.79, Al at 1.82, Al at 2.06 Å", "shortest_new_or_shortened_unbridged_contacts_between_the_films_cations": ["Al41–Al46 at 2.57 Å"], "trapped_pairs": [{"what": "a pair of electrons", "mainly_on": [{"atom": "Al46", "share": 0.32, "from_the_added_atom_angstrom": 3.0, "bonds": "O at 1.79, O at 1.84, O at 1.86, Al at 2.57 Å"}, {"atom": "Al41", "share": 0.24, "from_the_added_atom_angstrom": 2.1, "bonds": "O at 1.88, O at 1.99, O at 2.06, N at 2.07, Al at 2.57 Å"}, {"atom": "O112", "share": 0.13}]}], "unpaired_electrons_tried_in_either_method": [0, 2], "starts": {"HSE06": 1, "r²SCAN": 31}, "largest_force_ev_per_angstrom": 0.012, "relaxed_positions_of_atoms_that_moved_over_0.15_angstrom": {"Al8": [0.72, 8.42, 2.06], "Al11": [6.02, 6.18, 8.64], "Al14": [3.48, 6.5, 3.13], "Al17": [5.31, 9.57, 2.6], "Al41": [1.86, 6.28, 0.53], "Al46": [3.54, 8.16, 0.03], "O66": [2.05, 5.59, 8.82], "O71": [4.48, 9.46, 0.98], "O76": [2.6, 4.84, 3.26], "O81": [2.96, 9.14, 9.2], "O94": [5.54, 7.36, 9.81], "O112": [1.96, 7.18, 2.39]}}]}